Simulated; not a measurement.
{"film": "amorphous Ta₃N₅", "guest": "Bi", "charge": "+3", "method": "Plane-wave PAW DFT in our DFT code, at Γ, in fixed periodic cells with one added atom of the guest. Many starts were proposed by a learned potential, and r²SCAN found every structure here, with a cutoff of 330 eV, coarse grids and a held total spin. Energies are single points at those structures, with a free spin and the program's search for lower electronic states, in r²SCAN, r²SCAN+rVV10 and PBEsol at 570 eV, and in HSE06 and DD-PBE0 at 510 eV. (The cutoffs are smooth, and the program's warnings quote their upper ends, 10% higher.) Another method may prefer another site, spin or path than r²SCAN's. DD-PBE0 is PBE0 with 1/ε∞ of exact exchange, here 0.11. A full shell with a wide gap was tested for a magnetic state only in r²SCAN. There is no spin–orbit coupling, and no thermal or zero-point term. A cell's highest filled and lowest empty Kohn–Sham levels are given where they lie at the guest, shifted for its images, which can put them outside the gap.", "cells": "The film is modelled by 5 periodic cells, with no surface, which were chosen from 8 for a low energy and a wide gap. They were quenched from the melt, with springs to keep hot anions from pairing: 3 by the learned potential NEP89, under 1 GPa, at a median of about 40 K/ps and 2 by the learned potential PET-MAD-S 1.6 at a median of about 300 K/ps. The learned potential PET-MAD-S 1.6 then annealed each briefly and kept whichever of 230 or more local disturbances lowered it, and r²SCAN+rVV10 relaxed it to zero stress. This record uses 2 of them.", "check_against_measurements": "This film and charge haven't been checked. In the method's main check, which it missed, singly charged ions' barriers in SiO₂ and As₂Se₃ were about a quarter too low. Six looser comparisons were from 56% too low to 31% too high, and four disputed or doubtful measurements were missed by factors of 2 to 9.", "known_errors": "Cells' barriers scatter by a median 21% of their mean. A missed chain leaves a barrier too high, and a missed site too low. Searched twice as hard from another seed, 11 barriers under 2.8 eV moved by a mean of 7% (37% at worst). Higher ones are usually too high: 11 moved by a mean of 12% (39% at worst), mostly downwards. The RPA, at r²SCAN's structures, differed from 113 full shells' barriers by a mean of 4%, and VASP's r²SCAN from 14 barriers by 1%. In cells four times as large, 9 barriers at charge +1 moved by a mean of 1.4%, and 3 other saddles weren't found again. Real films have rarer and deeper traps, and other defects, than a few small cells do.", "film_alone": {"atoms_in_a_cell": {"N": 70, "Ta": 42}, "density_g_per_cm3": 10.28, "r²SCAN_permittivity_at_Γ_as_a_median_of_three_cells": {"static": 42.15, "optical": 8.98}, "gap_at_Γ_eV": {"r²SCAN": 1.71, "r²SCAN+rVV10": 1.7, "PBEsol": 1.41, "HSE06": 2.33, "DD-PBE0": 2.14}}, "definitions": "A cell's barrier is the highest top on the lowest chain of hops found that takes the guest from its lowest site to a site at least 10 Å away, and counts from the lowest site. The search, in r²SCAN, pulled the guest from the low sites in many directions, ran elastic bands between some of them, converged the saddles that mattered, and relaxed to both sides of each. The other methods were run only at the first site and r²SCAN's one or two highest tops, so they can miss their own highest. It's that atom's own barrier, with no field and no other defect. The charge is the whole cell's, and the barrier has no correction for its images. The film's strain energy is that of its atoms as they stand, with the guest taken away, over the untouched film. Its lasting change compares the last site with the first, each emptied and relaxed. Two of the film's atoms count as bonded up to 0.33 Å over their covalent radii's sum, unless both are Si, Ge, B or P and they share two or more N, O or C neighbours. A bond is listed as broken or made only if their distance also changes by over 0.5 Å, and a metal's contacts with metals, Si or Ge aren't listed.", "this_charge's_mean_energy_over_the_stablest_at_mid-gap_eV": {"r²SCAN": 0.0, "HSE06": 0.0}, "mean_barrier_eV": {"r²SCAN": 5.14, "r²SCAN+rVV10": 5.18, "PBEsol": 4.79, "HSE06": 5.19, "DD-PBE0": 5.12}, "methods_spread_percent_of_r²SCAN's": 8, "methods_agree_on_the_cells'_order": true, "rates": {"about": "log₁₀ of the rate a second of such a move, from each method's mean barrier, with an assumed prefactor of 10¹³ a second, no field, and the film and the charge unchanged. An error of 0.2 eV is 1.5 powers of ten at 400 °C.", "100 °C": {"r²SCAN": -56.4, "r²SCAN+rVV10": -57.0, "PBEsol": -51.7, "HSE06": -57.1, "DD-PBE0": -56.2, "r²SCAN's_slowest_and_fastest_cells": [-65.7, -47.1]}, "400 °C": {"r²SCAN": -25.5, "r²SCAN+rVV10": -25.8, "PBEsol": -22.9, "HSE06": -25.9, "DD-PBE0": -25.3, "r²SCAN's_slowest_and_fastest_cells": [-30.6, -20.3]}}, "by_cell": {"cell 1": {"search": "6 paths that a learned potential proposed, 428 pulls and 18 bands met 139 sites and 44 converged saddles, in 21,991 force calls, of which the last 4,166 gained little or nothing.", "barrier_eV": {"r²SCAN": 4.45, "r²SCAN+rVV10": 4.5, "PBEsol": 3.85, "HSE06": 4.3, "DD-PBE0": 4.31}, "r²SCAN": {"lowest_site": {"film's_bonds_changed": {"broken": {"Ta–N": 1}, "made": {"Ta–N": 1}}, "neighbours_Å": "N 2.26, N 2.28, N 2.60, N 2.60, N 2.64", "guest's_Bader_charge_e": 1.71, "cell's_moment_μB": 0, "film's_strain_energy_eV": 2.04, "atoms_within_3.6_Å_of_the_guest_xyz": "N -2.20 -0.43 -0.21; N -0.23 -0.66 2.17; N -1.38 2.15 -0.48; N 2.18 1.22 -0.74; N -0.67 -2.55 0.11; N -0.21 -1.43 -2.45; N 2.12 -2.03 -0.47; Ta -2.86 1.33 0.55; Ta -2.17 -1.35 -2.08; Ta 0.37 -2.59 2.00; Ta 3.22 -0.50 -0.75; N -2.23 1.46 2.36; Ta -2.66 -2.16 1.06"}, "highest_top": {"distance_from_the_lowest_site_Å": 8.7, "film's_bonds_changed_since_then": {"broken": {"Ta–N": 18}, "made": {"Ta–N": 17}}, "neighbours_Å": "N 2.24, N 2.24, N 2.31, N 2.68, N 2.71", "guest's_Bader_charge_e": 1.68, "cell's_moment_μB": 0, "film's_strain_energy_eV": 6.04, "atoms_within_3.6_Å_of_the_guest_xyz": "N -0.44 1.60 1.51; N -0.79 -1.74 1.18; N -2.23 0.43 -0.38; N 1.66 -0.24 -2.09; N 0.02 2.52 -1.00; Ta -2.40 0.77 1.61; N 2.58 -1.46 0.77; Ta 0.13 0.41 -3.13; N -1.03 -1.12 -2.88; N 0.73 -3.06 -1.01; Ta 2.65 -1.65 -1.13"}, "hops": [{"top_eV": 2.59, "neighbours_at_the_top_Å": "N 2.30, N 2.33, N 2.41, N 2.47, N 2.79", "next_site_eV": 1.54, "neighbours_there_Å": "N 2.37, N 2.38, N 2.38, N 2.45, N 2.66", "guest_moves_Å": 1.5, "film's_largest_move_Å": 1.7, "lesser_sites_passed": 1}, {"top_eV": 4.1, "neighbours_at_the_top_Å": "N 2.15, N 2.30, N 2.35, N 2.62", "next_site_eV": 2.01, "neighbours_there_Å": "N 2.15, N 2.20, N 2.20, N 2.70, Ta 2.98", "guest_moves_Å": 3.9, "film's_largest_move_Å": 0.6, "lesser_sites_passed": 2}, {"top_eV": 4.26, "neighbours_at_the_top_Å": "N 2.03, N 2.48, N 2.54, N 2.56, Ta 2.98, Ta 3.00", "next_site_eV": 1.8, "neighbours_there_Å": "N 2.23, N 2.35, N 2.37, N 2.39, N 2.53", "guest_moves_Å": 4.5, "film's_largest_move_Å": 1.9, "lesser_sites_passed": 2}, {"top_eV": 3.25, "neighbours_at_the_top_Å": "N 2.21, N 2.21, N 2.54, N 2.74, Ta 3.25", "next_site_eV": 1.72, "neighbours_there_Å": "N 2.20, N 2.31, N 2.37, N 2.55, N 2.63, N 2.74", "guest_moves_Å": 1.6, "film's_largest_move_Å": 2.0, "lesser_sites_passed": 2}, {"top_eV": 3.11, "neighbours_at_the_top_Å": "N 2.22, N 2.27, N 2.38, N 2.54, N 2.70", "next_site_eV": 1.21, "neighbours_there_Å": "N 2.15, N 2.24, N 2.30, N 2.55, N 2.70, Ta 3.04", "guest_moves_Å": 0.3, "film's_largest_move_Å": 0.8, "lesser_sites_passed": 5}, {"top_eV": 4.45, "neighbours_at_the_top_Å": "N 2.24, N 2.24, N 2.31, N 2.68, N 2.71", "next_site_eV": 1.95, "neighbours_there_Å": "N 2.09, N 2.29, N 2.39", "guest_moves_Å": 6.0, "film's_largest_move_Å": 2.0, "lesser_sites_passed": 4}], "film's_bonds_changed_at_the_end": {"broken": {"Ta–N": 19}, "made": {"Ta–N": 25}}, "lasting_change_in_the_film_eV": 1.09}}, "cell 2": {"search": "9 paths that a learned potential proposed, 284 pulls and 17 bands met 158 sites and 39 converged saddles, in 18,623 force calls, of which the last 4,104 gained little or nothing.", "barrier_eV": {"r²SCAN": 5.83, "r²SCAN+rVV10": 5.87, "PBEsol": 5.73, "HSE06": 6.09, "DD-PBE0": 5.94}, "r²SCAN": {"lowest_site": {"film's_bonds_changed": {"broken": {"Ta–N": 27}, "made": {"Ta–N": 33}}, "neighbours_Å": "N 2.19, N 2.26, N 2.27, N 2.48", "guest's_Bader_charge_e": 1.75, "cell's_moment_μB": 0, "film's_strain_energy_eV": 2.29, "atoms_within_3.6_Å_of_the_guest_xyz": "N -0.63 -1.53 1.44; N 0.09 -2.00 -1.06; N -2.04 0.57 -0.84; N 1.46 0.94 1.77; N -0.91 2.23 2.12; N 2.81 -1.71 0.04; Ta -0.94 -3.19 0.36; Ta 3.30 0.22 1.21"}, "highest_top": {"distance_from_the_lowest_site_Å": 6.5, "film's_bonds_changed_since_then": {"broken": {"Ta–N": 35}, "made": {"Ta–N": 32}}, "neighbours_Å": "N 2.20, N 2.28, N 2.54, N 2.54, N 2.60, N 2.74, N 2.76, Ta 2.87", "guest's_Bader_charge_e": 1.62, "cell's_moment_μB": 0, "film's_strain_energy_eV": 4.97, "atoms_within_3.6_Å_of_the_guest_xyz": "N -1.08 -1.84 -0.55; N 0.98 -0.79 1.90; N 1.69 -0.43 -1.85; N -2.02 1.54 0.09; N -0.37 1.67 1.95; N -0.23 2.24 -1.57; N 1.82 1.98 0.64; Ta 0.00 -2.61 1.03; Ta -0.14 2.85 0.30; N -1.45 -1.61 1.93; Ta 0.55 0.84 -2.85; N -1.47 0.14 -2.66; Ta 1.51 1.13 2.47; N 1.89 -2.59 0.29; Ta -1.95 -1.81 -2.16; Ta -2.38 1.80 -1.86"}, "hops": [{"top_eV": 4.48, "top_is": "the highest point of a pull or a band, as no saddle converged", "neighbours_at_the_top_Å": "N 2.04, N 2.31, N 2.32, N 2.60", "next_site_eV": 1.22, "neighbours_there_Å": "N 2.19, N 2.28, N 2.32, N 2.43", "guest_moves_Å": 0.0, "film's_largest_move_Å": 1.0}, {"top_eV": 4.83, "neighbours_at_the_top_Å": "N 2.27, N 2.40, N 2.71, N 2.73, Ta 3.12", "next_site_eV": 3.01, "neighbours_there_Å": "N 2.14, N 2.19, N 2.43, N 2.70", "guest_moves_Å": 3.7, "film's_largest_move_Å": 1.4}, {"top_eV": 4.39, "top_is": "the highest point of a pull or a band, as no saddle converged", "neighbours_at_the_top_Å": "N 2.11, N 2.45, N 2.46, N 2.60", "next_site_eV": 3.69, "neighbours_there_Å": "N 2.16, N 2.30, N 2.40, N 2.61, N 2.73, N 2.77", "guest_moves_Å": 0.5, "film's_largest_move_Å": 0.9}, {"top_eV": 5.3, "top_is": "the highest point of a pull or a band, as no saddle converged", "neighbours_at_the_top_Å": "N 2.09, N 2.18, N 2.22, N 2.44, N 2.67", "next_site_eV": 0.4, "neighbours_there_Å": "N 2.21, N 2.34, N 2.34, N 2.41", "guest_moves_Å": 3.8, "film's_largest_move_Å": 1.9, "lesser_sites_passed": 4}, {"top_eV": 3.56, "neighbours_at_the_top_Å": "N 2.11, N 2.21, N 2.54, N 2.60", "next_site_eV": 2.93, "neighbours_there_Å": "N 2.15, N 2.17, N 2.43, N 2.55", "guest_moves_Å": 3.1, "film's_largest_move_Å": 1.8, "lesser_sites_passed": 3}, {"top_eV": 5.83, "top_is": "the highest point of a pull or a band, as no saddle converged", "neighbours_at_the_top_Å": "N 2.20, N 2.28, N 2.54, N 2.54, N 2.60, N 2.74, N 2.76, Ta 2.87", "next_site_eV": 2.23, "neighbours_there_Å": "N 2.19, N 2.29, N 2.33, N 2.49, N 2.51", "guest_moves_Å": 6.5, "film's_largest_move_Å": 1.3, "lesser_sites_passed": 8}], "film's_bonds_changed_at_the_end": {"broken": {"Ta–N": 32}, "made": {"Ta–N": 30}}, "lasting_change_in_the_film_eV": 0.45}}}, "doubts": ["Some of these results are doubtful; see the notes after them."], "notes_on_the_results": {"doubts": ["In cell 1 the guest leaves the film damaged, so a lower way probably exists, which may be a collective one.", "The highest top in cell 2 is the highest point of a pull or a band, as no saddle converged, so it's rough, and more often too high than too low."]}, "run_times": ["further relaxations at one charge, in r²SCAN at the searches' cutoff, in our DFT code, 2 runs (113 atoms): 75 to 102 s each on one H100.", "a stretch of the search for hops, in r²SCAN at the searches' cutoff, in our DFT code, 6 runs (113 atoms): 389 to 1,384 s each on one H100.", "searches for saddles and their ends with a learned potential, and not DFT, 4 runs (113 atoms): 820 to 886 s each on one shared H100.", "saddles from proposed paths, in r²SCAN at the searches' cutoff, in our DFT code, 2 runs (113 atoms): 164 to 241 s each on one H100.", "bands that could complete a lower chain, in r²SCAN at the searches' cutoff, in our DFT code, 2 runs (113 atoms): 34 to 44 s each on one H100.", "single points in r²SCAN, with the search for lower states, in our DFT code, 8 runs (112 to 113 atoms): 347 to 1,265 s each on 8 vCPUs (AMD EPYC 9755).", "single points in r²SCAN, then r²SCAN+rVV10, then PBEsol, with the search for lower states, in our DFT code, 5 runs (113 atoms): 285 to 560 s each on 8 vCPUs (AMD EPYC 9755).", "single points in HSE06, then DD-PBE0, with the search for lower states, in our DFT code, 5 runs (113 atoms): 29 to 57 s each on one H100.", "relaxations of the film with the guest taken out, in r²SCAN at the searches' cutoff, in our DFT code, 2 runs (112 atoms): 319 to 344 s each on 4 vCPUs (AMD EPYC 9755)."]}